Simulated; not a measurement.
{"formula": "TiCuSn", "space_group": "P6_3/mmc", "property": "plasma frequency and Fermi velocity", "method": {"name": "r²SCAN", "program": "The DFT code and BoltzTraP2 26.3.1", "known_error": "In our tests on 28 metals, its plasma frequencies missed the measured ones by 13% in the median and were mostly too high, most of all in the magnets Fe and FeSn, at 1.7 and 2.6 times the measured."}, "notes": ["BoltzTraP2 interpolated the bands from 8944 irreducible k-points. The sums over the Fermi surface are at 300 K, without spin–orbit coupling. The plasma frequency is Drude's, unscreened. All electrons are taken to have one mean free path λ, which isn't calculated. Correlations that make electrons heavier are left out.", "These are the figures of the magnetic order that is given, and can change much with that order."], "caution": "The crystal's structure or ground state is in some doubt; see the notes after the results.", "structure": {"cell": {"a": 4.397, "c": 5.96}, "sites": [["Ti", "2a", 0, 0, 0], ["Cu", "2c", "1/3", "2/3", 0.25], ["Sn", "2d", "1/3", "2/3", 0.75]], "relaxed_in": "r²SCAN", "starting_structure": "a calculated one from the Open Quantum Materials Database"}, "values": {"plasma_frequency_eV": 2.18, "rms_fermi_velocity_1e5_m_per_s": 2.95, "resistivity_times_mean_free_path_1e-16_ohm_m2": 33.5, "lowest_plasma_frequency_eV": 1.5, "highest_plasma_frequency_eV": 3.12, "resistivity_times_mean_free_path_along_best_axis_1e-16_ohm_m2": 17.6, "resistivity_times_mean_free_path_along_worst_axis_1e-16_ohm_m2": 61.1}, "ground_state": {"method": "r²SCAN", "program": "dft", "energy_above_hull_meV_per_atom": 12, "magnetic_order": "antiferromagnetic", "kind_of_order_is_decided_in_this_method": false}, "notes_on_the_results": {"notes": ["The plasma frequency is 1.50 eV in the ab plane and 3.12 along c, with a root mean square of 2.18. On their own k-mesh, these sums have 0.35 states per eV and atom at the Fermi level.", "The resistivity times λ is 61.1 × 10⁻¹⁶ Ω m² in the ab plane and 17.6 along c, with a harmonic mean of 33.5.", "The remaining notes are on the crystal's structure and ground state.", "The crystal's relaxation began in space group Pnma with 12 atoms in the primitive cell, and ended within 0.03 Å of the higher symmetry of space group P6_3/mmc.", "The magnetic order is undecided, since the lowest states are too close to rank with confidence. Only some starts reach its moments, and DFT often gives such a metal moments that the real one lacks, so this one's may not be real."]}, "run_times": {"this_property": ["r²SCAN single point with band energies, 34 runs (12 atoms, 450 k-points, spin-polarised): from 27 s (bands at 407 k-points) to 96 s (bands at 526 k-points) on 16 vCPUs, summing to 35 min.", "BoltzTraP2, band interpolation and Boltzmann transport, 4 runs (12 atoms, 16 bands): from 6 s (80 irreducible k-points) to 17 s (1,221 irreducible k-points) on 4 vCPUs (AMD EPYC), summing to 38 s.", "BoltzTraP2, band interpolation and Boltzmann transport, 2 runs (12 atoms, 16 bands): 39 s (3,213 irreducible k-points) and 6.4 min (8,944 irreducible k-points) on 32 vCPUs.", "Together these used 13 vCPU-hours."]}}